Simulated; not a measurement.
{"formula": "InSbS", "space_group": "Cm", "property": "effective masses", "method": {"name": "r²SCAN+rVV10 without spin–orbit coupling or phonons, as the bare bands' conductivity masses, averaged over each edge's carriers at 300 K", "program": "The DFT code and BoltzTraP2 26.3.1", "known_error": "In our tests against HSE06 with spin–orbit coupling, r²SCAN's mean masses were 8% off for the electrons of 12 semiconductors and 13% off for the holes of nine, which were mostly too light."}, "notes": ["The layers lie in the ab plane.", "A carrier's mass is the harmonic mean over directions.", "The distance to the next band is the least at one k-point, among the states within 0.1 eV of the edge.", "Spin–orbit coupling on its heavy atoms can change the masses markedly.", "Coordinates of k are in the reciprocal axes of the conventional cell.", "The remaining notes are on the crystal's structure and ground state.", "Without spin–orbit coupling, a narrow gap in r²SCAN+rVV10 of a compound of Sb, Te, Hg or Tl can be too wide as well as too narrow."], "caution": "The crystal's structure or ground state is in some doubt; see the notes after the results.", "structure": {"cell": {"a": 12.817, "b": 4.022, "c": 7.246, "beta": 116.95}, "sites": [["In", "2a", 0, 0, 0], ["In", "2a", 0.2284, 0, 0.6379], ["Sb", "2a", 0.2304, 0, 0.0294], ["Sb", "2a", 0.8893, 0, 0.2636], ["S", "2a", 0.4455, 0, 0.7499], ["S", "2a", 0.6428, 0, 0.4222]], "relaxed_in": "r²SCAN+rVV10", "starting_structure": "a calculated one from the Alexandria database"}, "values": {"electron_mass_mₑ": 0.24, "electron_masses_by_direction_mₑ": {"along b": 0.17, "at 8° from the normal to the bc plane": 0.21, "at 8° from c": 0.55}, "electron_mass_within_layers_mₑ": 0.21, "electron_density_of_states_mass_mₑ": 0.41, "effective_density_of_conduction_states_at_300_K_per_cm3": 6.5e+18, "conduction_bottom_at": "near k = (0.6, 0, 0.06)", "distance_to_the_next_conduction_band_eV": 0.88, "hole_mass_mₑ": 0.51, "hole_masses_by_direction_mₑ": {"at 9° from the normal to the ab plane": 0.24, "along b": 0.7, "at 9° from a": 3.1}, "hole_mass_within_layers_mₑ": 1.1, "hole_density_of_states_mass_mₑ": 1.4, "effective_density_of_valence_states_at_300_K_per_cm3": 4e+19, "valence_top_at": "near k = (0.44, 0, −0.08)", "distance_to_the_next_valence_band_eV": 0.32}, "ground_state": {"method": "r²SCAN+rVV10", "program": "dft", "energy_above_hull_meV_per_atom": 70, "magnetic_order": "none"}, "notes_on_the_results": {"notes": ["The remaining notes are on the crystal's structure and ground state.", "The crystal lies 70 meV per atom above another structure of this formula, one from our own calculations in space group Pnma."]}, "run_times": {"this_property": ["r²SCAN+rVV10 single point with band energies, 2 runs (6 atoms, 60 k-points): 9 s (bands at 2 k-points) and 15 s (bands at 88 k-points) on 4 vCPUs (AMD EPYC).", "r²SCAN+rVV10 single point with band energies, 4 runs (6 atoms, 60 k-points): from 8 s (bands at 320 k-points) to 10 s (bands at 253 k-points) on 16 vCPUs (AMD EPYC), summing to 36 s.", "BoltzTraP2, band interpolation and Boltzmann transport (6 atoms, 3 bands, 577 irreducible k-points): 7 s on 4 vCPUs (Intel Xeon).", "Together these used 12 vCPU-minutes."]}}